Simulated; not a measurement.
{"material": "amorphous Si₆₀Ca₃₃Al₇ oxynitride with 8% N", "family": "silicate glasses and oxynitrides", "design": {"base": "Si", "second": "Al", "second_percent": 7, "third": "Ca", "third_percent": 33, "fourth": null, "fourth_percent": 0, "nitrogen": 8}, "nominal_atomic_percent": {"Al": 2.72, "Ca": 12.83, "N": 4.89, "O": 56.23, "Si": 23.33}, "method": "One cell of this glass, which learned potentials quenched from the melt and DFT then relaxed. One cell's values scatter about the glass's. Springs kept the hot anions from pairing. So fast a quench leaves more disorder than a real glass has, and the composition may really crystallise or unmix. VASP then calculated the cells in r²SCAN+rVV10 at one k-point, without spin. A cell counts as relaxed if no force is over 0.15 eV/Å. A learned potential proposes how the ions follow a strain or a field, and directions in which it slides are pinned. That can leave one cell's modulus a fifth too high. The moduli are Voigt's averages, an upper bound. Neighbours are counted within 1.32 times the cation's usual distance to its three nearest anions, and their means are over the cations. The mean bond length averages each kind of bond's median. The formation energy is from the elements' crystals and molecules, whose runs had their own cutoff and k-meshes, with no correction. The electrons' responses are plain r²SCAN's. The spectrum is of independent electrons on a finer mesh, with the empty bands raised by HSE06's shift. Tauc's line is fitted where α is 30,000 to 200,000 per cm, and no gap is given where it ends well below the cells' lowest transitions. The index is at 633 nm, from ε∞ in a finite field, with that spectrum's dispersion.", "check_against_measurements": {"summary": "Against measurements on dense films and bulk glasses of oxides and oxynitrides, this method's mean error, and its root-mean-square error in a change, were: density 1% low and 5% (45 cases); Young's modulus 18% low and 21% (29 cases); index 1% high and 3% (34 cases); dielectric constant κ 3% low and 37% (76 cases); Tauc gap 13% low and 23% (31 cases, and 1 with no value). Over amorphous materials of all sorts, they were 1% high and 2% for 50 bond lengths, and 1% high and 13% for 53 coordination numbers. No formation energy or thermal conductivity was compared.", "properties": {"density": {"bar": "met", "least_change_taken_as_resolved": "12%"}, "Young's modulus": {"bar": "missed, with an error in a change of 21% (23% among films), against a bar of 11% and 64% for predicting no change", "least_change_taken_as_resolved": "26%"}, "refractive index": {"bar": "missed, with an error in a change of 4.1% among films, against a bar of 3.5% and 19% for predicting no change", "least_change_taken_as_resolved": "7%"}, "dielectric constant κ": {"bar": "missed, with an error in a change of 37% (45% among films), against a bar of 15% and 90% for predicting no change", "least_change_taken_as_resolved": "57%"}, "Tauc gap": {"bar": "missed, with an error in a change of 23%, against a bar of 9% and 39% for predicting no change", "least_change_taken_as_resolved": "26%"}, "mean bond length": {"bar": "missed, with an error in a change of 2.7% among films, against a bar of 2% and 22% for predicting no change", "least_change_taken_as_resolved": "4%"}, "mean coordination number": {"bar": "missed, with an error in a change of 13% (15% among films), against a bar of 10% and 69% for predicting no change", "least_change_taken_as_resolved": "17%"}}}, "atoms_in_the_cell": {"Al": 3, "Ca": 13, "N": 5, "O": 58, "Si": 24}, "density_g_per_cm3": 2.798, "youngs_modulus_gpa": 87.923, "mean_coordination": 4.775, "mean_bond_length_angstrom": 1.973, "formation_energy_ev_per_atom": -3.01, "static_dielectric_constant": 7.837, "refractive_index": 1.644, "tauc_gap_ev": 6.311, "bulk_modulus_gpa": 71.727, "shear_modulus_gpa": 33.929, "electronic_dielectric_constant": 2.658, "hse06_gap_between_levels_at_gamma_ev": 5.153, "failures": [], "structure_from_the_learned_potential": {"cubic_cell_side_angstrom": 11.07, "positions_angstrom": {"Al": [[0.552, 2.493, 2.426], [7.032, 3.815, 5.485], [8.891, 0.72, 9.433]], "Ca": [[8.915, 8.744, 2.972], [10.579, 10.013, 7.252], [4.983, 10.699, 10.272], [3.493, 0.11, 2.343], [8.634, 3.568, 1.034], [4.067, 10.351, 5.649], [7.026, 6.474, 10.978], [5.854, 7.819, 4.096], [1.431, 10.036, 10.922], [1.486, 6.681, 5.65], [7.647, 0.014, 5.567], [1.537, 4.015, 7.959], [3.273, 4.526, 3.932]], "N": [[4.171, 3.23, 10.93], [6.378, 4.667, 9.545], [10.533, 3.686, 6.798], [5.946, 4.689, 6.719], [10.718, 7.783, 10.117]], "O": [[9.415, 1.495, 8.018], [10.388, 9.753, 4.233], [10.63, 3.958, 2.321], [6.916, 9.889, 3.679], [7.269, 0.054, 9.43], [7.995, 8.632, 9.898], [9.763, 10.234, 9.401], [6.628, 6.944, 8.037], [3.9, 4.283, 8.508], [1.965, 6.689, 9.433], [5.568, 10.795, 1.41], [3.64, 0.492, 7.964], [9.135, 7.914, 0.852], [1.258, 5.423, 3.716], [8.08, 2.436, 5.972], [5.823, 0.509, 6.64], [10.374, 1.304, 2.187], [10.422, 1.21, 5.7], [11.011, 5.737, 8.279], [4.04, 7.399, 8.18], [1.284, 2.271, 4.061], [3.094, 0.625, 0.076], [8.213, 10.851, 1.761], [1.395, 10.375, 2.406], [8.214, 9.712, 7.285], [0.295, 6.291, 1.294], [4.083, 5.141, 1.806], [3.955, 9.313, 3.628], [6.484, 4.079, 1.254], [9.162, 5.473, 11.069], [0.705, 8.087, 7.47], [1.516, 10.882, 5.073], [5.756, 7.209, 1.758], [2.095, 2.234, 9.39], [10.258, 10.109, 0.642], [5.849, 9.248, 8.623], [9.862, 6.334, 3.316], [4.221, 2.636, 6.58], [4.359, 0.976, 4.238], [1.18, 10.864, 8.665], [1.638, 1.751, 6.828], [8.406, 5.14, 7.757], [10.009, 6.242, 5.927], [4.438, 2.658, 2.386], [3.251, 9.0, 10.181], [3.62, 6.79, 4.286], [3.034, 7.586, 1.839], [4.288, 6.657, 10.736], [1.73, 2.585, 1.096], [5.436, 2.139, 8.864], [1.553, 8.387, 4.077], [9.168, 1.468, 11.0], [2.988, 4.876, 6.222], [7.991, 7.479, 4.585], [5.29, 8.51, 6.156], [8.15, 4.818, 4.646], [6.749, 1.381, 3.174], [5.69, 3.414, 4.429]], "Si": [[3.372, 7.499, 9.66], [2.759, 2.199, 10.975], [9.902, 5.159, 7.177], [0.545, 7.203, 8.786], [8.921, 6.205, 4.662], [9.56, 0.433, 1.145], [0.957, 1.354, 5.353], [5.339, 2.071, 3.652], [4.317, 4.25, 6.906], [0.048, 5.471, 2.697], [5.45, 7.988, 7.633], [9.577, 2.34, 6.648], [10.14, 6.697, 0.308], [4.929, 3.798, 1.293], [4.311, 6.711, 1.306], [7.455, 9.668, 8.697], [0.848, 9.894, 3.831], [5.067, 3.645, 9.516], [2.092, 0.989, 8.25], [6.741, 10.944, 2.469], [3.041, 8.014, 3.428], [9.526, 9.008, 10.531], [6.805, 5.309, 8.056], [4.915, 1.479, 7.476]]}}, "structure_relaxed_by_dft": {"cubic_cell_side_angstrom": 11.051, "positions_angstrom": {"Al": [[0.529, 2.496, 2.427], [7.013, 3.815, 5.479], [8.891, 0.758, 9.417]], "Ca": [[8.887, 8.73, 2.943], [10.568, 10.009, 7.221], [4.966, 10.709, 10.239], [3.472, 0.102, 2.354], [8.58, 3.588, 0.923], [4.056, 10.293, 5.674], [7.012, 6.561, 10.899], [5.844, 7.792, 4.085], [1.441, 9.999, 10.923], [1.471, 6.641, 5.632], [7.651, 0.021, 5.52], [1.543, 4.004, 7.956], [3.234, 4.476, 3.936]], "N": [[4.158, 3.207, 10.927], [6.408, 4.618, 9.564], [10.54, 3.697, 6.746], [5.943, 4.699, 6.725], [10.699, 7.792, 10.065]], "O": [[9.418, 1.55, 8.02], [10.349, 9.735, 4.221], [10.569, 3.946, 2.28], [6.898, 9.858, 3.651], [7.264, 0.101, 9.412], [7.971, 8.664, 9.891], [9.739, 10.242, 9.365], [6.637, 6.923, 8.115], [3.906, 4.285, 8.515], [1.969, 6.677, 9.42], [5.536, 10.791, 1.395], [3.629, 0.481, 7.95], [9.122, 7.907, 0.829], [1.237, 5.394, 3.687], [8.066, 2.44, 5.958], [5.824, 0.495, 6.63], [10.366, 1.267, 2.233], [10.399, 1.196, 5.697], [11.015, 5.747, 8.233], [4.058, 7.37, 8.172], [1.279, 2.281, 4.057], [3.071, 0.616, 0.082], [8.184, 10.839, 1.726], [1.391, 10.312, 2.387], [8.205, 9.724, 7.258], [0.293, 6.273, 1.261], [4.069, 5.112, 1.827], [3.94, 9.282, 3.638], [6.459, 4.006, 1.3], [9.137, 5.491, 10.986], [0.752, 8.103, 7.438], [1.506, 10.855, 5.054], [5.758, 7.178, 1.757], [2.09, 2.232, 9.375], [10.246, 10.097, 0.633], [5.847, 9.253, 8.6], [9.831, 6.331, 3.284], [4.211, 2.638, 6.586], [4.34, 0.941, 4.265], [1.168, 10.838, 8.67], [1.629, 1.743, 6.821], [8.411, 5.119, 7.75], [9.988, 6.256, 5.905], [4.387, 2.626, 2.414], [3.27, 8.979, 10.169], [3.606, 6.748, 4.275], [3.028, 7.559, 1.833], [4.294, 6.618, 10.72], [1.7, 2.591, 1.094], [5.416, 2.118, 8.862], [1.537, 8.351, 4.082], [9.194, 1.486, 10.991], [2.97, 4.863, 6.224], [7.979, 7.493, 4.571], [5.321, 8.462, 6.151], [8.125, 4.825, 4.643], [6.721, 1.367, 3.188], [5.656, 3.401, 4.448]], "Si": [[3.383, 7.475, 9.648], [2.74, 2.193, 10.964], [9.895, 5.16, 7.144], [0.566, 7.21, 8.749], [8.901, 6.211, 4.642], [9.554, 0.438, 1.157], [0.953, 1.349, 5.344], [5.308, 2.051, 3.676], [4.314, 4.255, 6.909], [0.025, 5.452, 2.664], [5.472, 7.963, 7.639], [9.57, 2.356, 6.627], [10.129, 6.7, 0.27], [4.901, 3.759, 1.318], [4.308, 6.674, 1.313], [7.448, 9.697, 8.674], [0.834, 9.858, 3.822], [5.07, 3.625, 9.524], [2.082, 0.981, 8.241], [6.718, 10.925, 2.451], [3.024, 7.982, 3.425], [9.515, 9.018, 10.501], [6.814, 5.278, 8.074], [4.909, 1.469, 7.462]]}}, "run_times": ["melt and quench on the learned potential PET-MAD-S 1.6 (with VASP's single points, to correct its pressure), 6 runs (98 to 103 atoms): 7,583 to 10,697 s each on 4 vCPUs (AMD EPYC).", "r²SCAN+rVV10 relaxation in VASP, 6 runs (98 to 103 atoms): 364 to 1,083 s each on 16 vCPUs (AMD EPYC, Intel Xeon).", "r²SCAN response to a field in VASP, 4 runs (100 to 103 atoms): 941 to 2,026 s each on 16 vCPUs (AMD EPYC, Intel Xeon).", "r²SCAN+rVV10 force constants in VASP, 4 runs (100 to 103 atoms): 545 to 1,341 s each on 16 vCPUs (AMD EPYC, Intel Xeon).", "r²SCAN+rVV10 elastic constants in VASP, 6 runs (98 to 103 atoms): 744 to 2,451 s each on 16 vCPUs (AMD EPYC, Intel Xeon).", "HSE06 levels in VASP, 4 runs (100 to 103 atoms): 184 to 235 s each on 16 vCPUs (AMD EPYC, Intel Xeon).", "r²SCAN optical spectrum in VASP, 4 runs (100 to 103 atoms): 563 to 987 s each on 16 vCPUs (AMD EPYC)."]}